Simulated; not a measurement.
{"formula": "Ca3AsP2", "space_group": "P-62m", "property": "relaxed structure and formation energy", "method": {"name": "r²SCAN+rVV10", "program": "dft", "known_error": "On compounds with a large volume per atom in our tests, it missed measured formation enthalpies by 0.06 eV per atom and volumes by 1.7% on average. Its competing phases and elements may have used one too. Put on one zero, their energies agreed within 0.13 meV per atom in nine of ten, but about one magnetic run in fifty ended in another state."}, "notes": ["A learned potential took the relaxation's first steps, and DFT finished it. No distortion of lower symmetry was looked for, except any that an order of spins or orbitals brings, so the crystal may be unstable against one.", "The hull is built from a list of measured and predicted phases of these elements, in the same method. Most of those were relaxed by a learned potential and then loosely by DFT, which in a few left the potential's cell as it was.", "A label such as Ca1 counts that element's sites, in the structure's order.", "The formation energy is relative to fcc Ca, grey As and black P (measured enthalpies usually start from red P or else from white P, which lies higher).", "Our list of phases has no other structure of this formula, so none was compared."], "caution": "Some of these results are doubtful; see the notes after them.", "structure": {"cell": {"a": 7.698, "c": 5.757}, "sites": [["Ca", "3f", 0.3181, 0, 0], ["Ca", "3g", 0.641, 0, 0.5], ["As", "2e", 0, 0, 0.2858], ["P", "4h", "1/3", "2/3", 0.2012]], "relaxed_in": "r²SCAN+rVV10", "before_relaxation": {"source": "a calculated one from the Open Quantum Materials Database", "space_group": "P-62m", "cell": {"a": 7.748, "c": 5.771}, "sites": [["Ca", "3f", 0.3201, 0, 0], ["Ca", "3g", 0.6411, 0, 0.5], ["As", "2e", 0, 0, 0.2834], ["P", "4h", "1/3", "2/3", 0.2023]]}}, "values": {"formation_energy_eV_per_atom": -1.28, "energy_above_hull_meV_per_atom": 10, "cohesive_energy_eV_per_atom": 4.08, "band_gap_eV": 0.5, "gap_is_direct": false, "least_direct_gap_eV": 1.34, "density_g_per_cm3": 2.89, "volume_Å3_per_atom": 24.62, "magnetic_order": "none", "dimensions_of_bonding": 3, "is_polar": false, "nearest_neighbours_Å": {"P–P": 2.32, "As–As": 2.47, "Ca–P": 2.87}, "neighbours": {"Ca1": "4 P at 2.87 Å and 2 As at 2.95 Å", "Ca2": "4 P at 3.01 Å and 2 As at 3.03 Å", "As": "1 As at 2.47 Å and 6 Ca (3 at 2.95 and 3 at 3.03 Å)", "P": "1 P at 2.32 Å and 6 Ca (3 at 2.87 and 3 at 3.01 Å)"}, "shortest_distances_of_other_pairs_Å": {"Ca–Ca": 3.8}, "lowest_mixture_of_other_formulas": [{"formula": "CaP", "space_group": "P-62m", "share_of_atoms": 0.667, "formation_energy_eV_per_atom": -1.288, "structure_is_from": "the Materials Project"}, {"formula": "CaAs", "space_group": "P-62m", "share_of_atoms": 0.333, "formation_energy_eV_per_atom": -1.292, "structure_is_from": "the Materials Project"}], "energy_above_that_mixture_meV_per_atom": 10}, "notes_on_the_results": {"notes": ["With a gap as narrow as this crystal's, r²SCAN+rVV10 can put the wrong valley lowest, as it does in Ge.", "Through its 2 As and 4 P, each Ca shares edges with 12 Ca, and corners with 6 Ca (Ca–P/As–Ca 169 to 170°).", "The relaxed crystal is itself among the listed phases, one from OQMD.", "No moments survive from a start with parallel spins.", "The band gap is indirect, from Γ to A. The least direct gap lies at a point near k = (0.33, 0, 0). Here k is in the reciprocal axes of the conventional cell.", "At its size, the gap in r²SCAN+rVV10 is typically 20 to 40% too narrow, by our tests, and can be under half the real one."]}, "run_times": {"relaxation_and_ground_state": ["The learned potential PET-MAD, first guess at the structure, which DFT may not use (12 atoms): 12 s on 4 vCPUs (AMD EPYC).", "r²SCAN+rVV10 single point, 2 runs (12 atoms): 9 s (175 k-points) and 10 s (36 k-points, spin-polarised) on 4 vCPUs.", "r²SCAN+rVV10 relaxation (12 atoms, 80 k-points, 6 steps): 21 s on 4 vCPUs (Intel Xeon 6975P-C).", "r²SCAN+rVV10 single point with band energies (12 atoms, 96 k-points, bands at 69 k-points): 12 s on 16 vCPUs (AMD EPYC).", "r²SCAN+rVV10 single point with band energies (12 atoms, 96 k-points, bands at 25 k-points): 21 s on 4 vCPUs (Intel Xeon 6975P-C).", "Together these used 8.1 vCPU-minutes."]}}